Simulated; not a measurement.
{"formula": "NiPt5Al2", "space_group": "Pbam", "property": "plasma frequency and Fermi velocity", "method": {"name": "r²SCAN", "program": "The DFT code and BoltzTraP2 26.3.1", "known_error": "In our tests on 28 metals, its plasma frequencies missed the measured ones by 13% in the median and were mostly too high, most of all in the magnets Fe and FeSn, at 1.7 and 2.6 times the measured."}, "notes": ["BoltzTraP2 interpolated the bands from 2771 irreducible k-points. The sums over the Fermi surface are at 300 K, without spin–orbit coupling. The plasma frequency is Drude's, unscreened. All electrons are taken to have one mean free path λ, which isn't calculated. Correlations that make electrons heavier are left out.", "These are the figures of the magnetic order that is given, and can change much with that order.", "The remaining notes are on the crystal's structure and ground state.", "r²SCAN can give a metal moments that are too large, or that the real one lacks, and can choose the wrong order."], "structure": {"cell": {"a": 5.412, "b": 10.781, "c": 3.888}, "sites": [["Ni", "2a", 0, 0, 0], ["Pt", "2c", 0, 0.5, 0], ["Pt", "4g", 0.0405, 0.2399, 0], ["Pt", "4h", 0.2254, 0.8848, 0.5], ["Al", "4h", 0.2269, 0.6275, 0.5]], "relaxed_in": "r²SCAN", "starting_structure": "a calculated one from the Alexandria database"}, "values": {"plasma_frequency_eV": 3.33, "rms_fermi_velocity_1e5_m_per_s": 3.7, "resistivity_times_mean_free_path_1e-16_ohm_m2": 18.0, "lowest_plasma_frequency_eV": 3.26, "highest_plasma_frequency_eV": 3.39, "resistivity_times_mean_free_path_along_best_axis_1e-16_ohm_m2": 16.7, "resistivity_times_mean_free_path_along_worst_axis_1e-16_ohm_m2": 19.7, "spin_polarisation_of_current_percent": -2}, "ground_state": {"method": "r²SCAN", "program": "dft", "energy_above_hull_meV_per_atom": 9, "magnetic_order": "ferromagnetic"}, "notes_on_the_results": {"notes": ["The plasma frequency is 3.39 eV along c, 3.33 along a and 3.26 along b, with a root mean square of 3.33.", "The resistivity times λ is 16.7 × 10⁻¹⁶ Ω m² along c, 17.9 along a and 19.7 along b, with a harmonic mean of 18.0.", "The mean plasma frequency is 2.32 eV for the majority spin and 2.38 eV for the minority spin, which add in squares. In these sums the two spins have 0.15 and 0.29 states per eV and atom, with root-mean-square velocities of 4.39 and 3.28 × 10⁵ m/s. With one relaxation time, the current's spin polarisation is 2%, in favour of the minority spin."]}, "run_times": {"this_property": ["r²SCAN single point with band energies, 19 runs (16 atoms, 440 k-points, spin-polarised): from 34 s (bands at 70 k-points) to 78 s (bands at 320 k-points) on 16 vCPUs (AMD EPYC), summing to 19 min.", "BoltzTraP2, band interpolation and Boltzmann transport, 5 runs (16 atoms, 19 bands): from 4 s (70 irreducible k-points) to 45 s (2,771 irreducible k-points) on 4 vCPUs (Intel Xeon), summing to 70 s.", "Together these used 5.1 vCPU-hours."]}}